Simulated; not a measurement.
{"formula": "KAsF6", "space_group": "R-3m", "property": "surface energy and band edges", "of": {"face": "(1 0 -1 0)", "termination": "F (out of 3 F), with 2 F (out of 3 F) at 0.71 Å and KAs at 1.41 Å beneath it as cut"}, "method": {"name": "r²SCAN on a slab, with HSE06 for the band edges that are marked so", "program": "dft", "known_error": "In our tests on ten faces, ionisation energies were on average 0.4 eV off in HSE06 and 0.8 in r²SCAN, and up to 1.1 and 1.7 too low (MgO), and seven faces' affinities 0.3 and 0.4 eV off on average, and up to 0.9 and 1.2; the surface energy is untested."}, "notes": ["The band edges are the crystal's own, and leave out the face's states in the gap.", "The cut isn't flat, but goes round some atoms.", "The cut breaks 15.2 K–F (2.85 Å) bonds per nm², for the two new faces together.", "The slab is bare and stoichiometric. A learned potential (PET-OMat) chose its cut and starting positions, from which r²SCAN relaxed it, with its middle held. A reconstruction may have been missed.", "The remaining notes are on the crystal's structure and ground state.", "A measured crystal that otherwise matches it is reported with a distortion to a lower symmetry, which the calculated one lacks.", "The gap of a halide in r²SCAN is typically 25 to 35% too narrow, by our tests."], "caution": "Some of these results are doubtful; see the notes after them.", "structure": {"cell": {"a": 7.376, "c": 7.153}, "sites": [["K", "3a", 0, 0, 0], ["As", "3b", 0, 0, 0.5], ["F", "18h", 0.1104, 0.8896, 0.6424]], "relaxed_in": "r²SCAN", "starting_structure": "a calculated one from the Materials Project", "slab": {"atoms": 64, "thickness_A": 17.0, "surface_cell": {"a": 7.15, "b": 7.38, "gamma": 90.0}}}, "values": {"surface_energy_J_per_m2": 0.14, "ionisation_energy_eV": 10.06, "electron_affinity_eV": 3.7, "ionisation_energy_hse06_eV": 11.28, "electron_affinity_hse06_eV": 3.32, "gap_at_face_eV": 6.22, "filled_surface_states_above_valence_top_eV": 0.14, "tensile_surface_stress_averaged_over_directions_N_per_m": 0.2, "outer_atoms_move_out_from_slab_middle_A": {"F": 0.01}}, "ground_state": {"method": "r²SCAN", "program": "dft", "energy_above_hull_meV_per_atom": 0, "magnetic_order": "none"}, "notes_on_the_results": {"notes": ["The face is weakly bound and r²SCAN lacks long-range dispersion forces, so its surface energy may be too low.", "The gap is wider than any in our tests, so the band edges may be off by more than in those."]}, "run_times": {"this_property": ["The learned potential PET-OMat, first guess at the structure, which DFT may not use (8 atoms): 12 s on 4 vCPUs (AMD EPYC).", "The learned potential PET-OMat, screening and relaxations of candidate slabs, 3 runs (at most 128 atoms): from 78 s (1 face) to 7.0 min (12 faces) on 16 vCPUs (Intel Xeon), summing to 10 min.", "r²SCAN relaxation in a fixed cell, 6 runs (cell with vacuum): from 16 s (40 atoms, 12 k-points, 5 steps) to 34 s (80 atoms, 9 k-points, 5 steps) on 16 vCPUs (Intel Xeon), summing to 2.5 min.", "r²SCAN single point, 7 runs: from 3 s (8 atoms, 108 k-points) to 16 s (48 atoms, 4 k-points, cell with vacuum) on 4 vCPUs (AMD EPYC), summing to 61 s.", "r²SCAN single point, 5 runs (cell with vacuum): from 7 s (40 atoms, 9 k-points) to 40 s (48 atoms, 12 k-points) on 16 vCPUs, summing to 2.2 min.", "r²SCAN single point with band energies, 3 runs (cell with vacuum): from 34 s (80 atoms, 12 k-points, bands at 16 k-points) to 99 s (40 atoms, 20 k-points, bands at 29 k-points) on 16 vCPUs, summing to 2.9 min.", "r²SCAN single point with band energies, 2 runs (8 atoms, bands at 1 k-point): 3 s (54 k-points) and 3 s (80 k-points) on 4 vCPUs (AMD EPYC).", "HSE06 single point, 4 runs: from 7 s (8 atoms, 54 k-points) to 42 s (40 atoms, 4 k-points, cell with vacuum) on 16 vCPUs, summing to 88 s.", "Together these used 5.2 vCPU-hours.", "These runs were for 3 cuts of its faces together."]}}